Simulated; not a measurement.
{"formula": "SrZrO3", "space_group": "I4/mcm", "property": "point defect", "of": {"defect": "La on Sr's site"}, "method": {"name": "r²SCAN supercell at one k-point, searched from several starting structures in PBEsol, corrected for its size, and set against HSE06's band edges", "program": "VASP 6.6.1, with our DFT code for the band edges and the permittivity, and pydefect 0.10.1 for the correction", "known_error": "Twenty donors' levels were 0.15 eV from measured ones on average, but the seven deeper than 0.1 eV were 0.4 off and the worst 1.4; formation energies were 0.5 eV off for Schottky and Frenkel pairs, nearly all in halides, and a like calculation of neutral oxygen vacancies was 0.8 eV off."}, "notes": ["Charges from +1 to −1 were calculated, in a supercell of 60 atoms whose images lie 10.0 Å apart. There, at one mean-value k-point, away from Γ, VASP relaxed eight defect structures with PBEsol, and then, with r²SCAN, the best at each charge that the defect held. A relaxation stops, often at its first step in the second functional, once it is predicted to gain under 4 meV more in the first or 8 meV in the second, and that gain is counted. One that runs out of steps may have up to 50 meV left. The size correction (after Kumagai and Oba) uses a static permittivity of 30 to 52 by axis.", "The remaining notes are on the crystal's structure and ground state.", "A real form can lie above another if it is made at high pressure or temperature. DFT can also misrank two forms, as r²SCAN puts rutile above anatase, and hcp Co above bcc.", "The gap in r²SCAN is typically 20 to 30% too narrow, by our tests."], "caution": "Some of these results are doubtful; see the notes after them.", "structure": {"cell": {"a": 5.771, "c": 8.358}, "sites": [["Sr", "4b", 0, 0.5, 0.25], ["Zr", "4c", 0, 0, 0], ["O", "4a", 0, 0, 0.25], ["O", "8h", 0.192, 0.692, 0]], "relaxed_in": "r²SCAN", "starting_structure": "a calculated one from the Materials Project"}, "values": {"host_band_gap_eV": 5.22, "stable_charges": [1, 0], "further_charges_may_be_stable": true, "transition_levels": [{"charges": "+1/0", "above_valence_band_eV": null, "below_conduction_band_eV": null}], "formation_energy_with_fermi_level_at_valence_band_top_eV": {"+1": -4.42, "0": null}, "formation_energy_with_fermi_level_in_mid_gap_eV": -1.81, "growth_for_these_energies": {"favours_the_defect": "most", "chemical_potentials_from_elements_at_0_K_eV": {"La": -0.5, "Sr": -0.41}, "in_equilibrium_with": ["solid La₂O₃ from the Materials Project", "solid Zr₃O from the Materials Project", "solid La₂Zr₂O₇ from the Materials Project"]}, "unpaired_electrons": {"+1": 0, "0": 1}}, "ground_state": {"method": "r²SCAN", "program": "our DFT code", "energy_above_hull_meV_per_atom": 10, "magnetic_order": "none"}, "notes_on_the_results": {"notes": ["The perfect crystal gains by a distortion that a defect or a carrier set off in another calculation, so it is probably unstable at 0 K, and these numbers are for the undistorted form.", "Aligned by the mean electrostatic potential, HSE06's valence-band top lies 0.71 eV below r²SCAN's, and its conduction-band bottom 0.29 eV above r²SCAN's, whose gap is 4.22 eV with the supercell's settings. Unless it is said below, a deep level stays put while those edges move, so its depth changes by that edge's shift.", "It isn't known whether the defect can turn negative.", "At a charge of +1, it has 8 O at 2.50 to 2.87 Å, where Sr had 8 O at 2.61 to 2.89 Å. At a charge of 0 the defect has the localised electron. 85% of its orbital is on one La. The La's 12 bonds to O, of 2.50 to 3.28 Å, change by between −0.21 and +0.34 Å.", "The following capture's numbers are only for information, and aren't settled, since the energy of one of its two charges isn't. At a charge of 0 the defect can capture a hole from the valence-band top, which frees 4.78 eV. The atoms then move, by 5.3 amu^½ Å in mass-weighted distance, and give 0.62 eV to phonons, so the emission peaks at 4.16 eV. Of that relaxation, 0.41 eV is the correction for the cell's size, mostly for the ions' polarisation beyond it. The motion and its forces are only those within the cell. By the forces that set off that motion, the phonons' mean energy is 73 meV, and so the Huang–Rhys factor is 8.5. That makes the band 0.50 eV wide at half its height in the cold, and 0.53 eV at 300 K. The two states' parabolas cross 6.9 eV up, which is the classical barrier to capture without light. Any error in HSE06's gap passes into these energies.", "Where La has a partly filled d or f shell, its levels are less sure, since r²SCAN misplaces such a shell. At a charge of −1 the extra electrons spread widely from each of the search's usual starting structures that settled in PBEsol, whose conduction band lies too low. So four distorted starting structures were relaxed again at a k-point where that band lies 0.14 eV higher. None gave a settled structure with those electrons localised in the gap. A DX centre isn't ruled out.", "At a charge of 0 the electron settles on La, whose empty 4f levels r²SCAN puts too low, so that charge's energy and levels aren't settled.", "These numbers aren't settled, and are only for information. With the Fermi level at the valence-band top, the formation energy came out at 0.36 eV at a charge of 0. A localised carrier's energy is from an orbital of the distorted cell without it, and moves with its band edge from r²SCAN to HSE06. Counted from the valence-band top, the runs put the level (+1/0) at 4.78 eV.", "O₂ is taken as no richer than at 1000 K and 1 bar, and all else is at 0 K. With the Fermi level less than 4.42 eV above the valence-band top its energy is below zero, so it would form until it had pushed the Fermi level back.", "Only the nearest neighbours are listed, so longer bonds may be left out. HSE06 often makes so wide a gap too narrow, by a few tenths of an eV or, in the widest, by over 2 eV, so levels may lie further from one edge or both than is given, and one just inside the true gap may be missed. The edges' error also passes into the formation energies of charged states, and of those with a shallow or localised carrier.", "The remaining notes are on the crystal's structure and ground state.", "The crystal lies 10 meV per atom above another structure of this formula, a measured one (COD 1528398) in space group Pnma."]}, "run_times": {"this_property": ["Our DFT code, r²SCAN single point (10 atoms, 75 k-points): 4 s on 4 vCPUs (AMD EPYC).", "Our DFT code, HSE06 single point with band energies (10 atoms, 75 k-points, bands at 3 k-points): 31 s on 16 vCPUs (AMD EPYC).", "Our DFT code, r²SCAN single point with band energies (10 atoms, 5×5×5 k-mesh, bands at 4 k-points): 5 s on 4 vCPUs (AMD EPYC).", "Our DFT code, r²SCAN DFPT Γ-point phonons, permittivity and Born charges with their ground state (10 atoms, 75 k-points, further k-points of its own for the field's response): 15 s on 16 vCPUs (AMD EPYC).", "pydefect, finite-size charge corrections, 16 runs: 2 to 3 s each on 4 vCPUs (AMD EPYC), summing to 35 s.", "Its runs, timed or not, include those on the perfect crystal, and any on an element, but not those behind its hull of competing phases."]}}